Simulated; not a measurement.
{"formula": "SrB2S4", "space_group": "R-3", "property": "effective masses", "method": {"name": "r²SCAN without spin–orbit coupling or phonons, as the bare bands' conductivity masses, averaged over each edge's carriers at 300 K", "program": "The DFT code and BoltzTraP2 26.3.1"}, "notes": ["A carrier's mass is the harmonic mean over directions.", "The distance to the next band is the least at one k-point, among the states within 0.1 eV of the edge.", "Coordinates of k are in the reciprocal axes of the conventional cell.", "The remaining notes are on the crystal's structure and ground state.", "A real form can lie above another if it is made at high pressure or temperature. DFT can also misrank two forms, as r²SCAN puts rutile above anatase, and hcp Co above bcc.", "The gap in r²SCAN is typically 20 to 30% too narrow, by our tests."], "caution": "Some of these results are doubtful; see the notes after them.", "structure": {"cell": {"a": 8.688, "c": 21.79}, "sites": [["Sr", "3a", 0, 0, 0], ["Sr", "6c", 0, 0, 0.1937], ["B", "18f", 0.0331, 0.2158, 0.5816], ["S", "18f", 0.0351, 0.2304, 0.4145], ["S", "18f", 0.0437, 0.28, 0.9073]], "relaxed_in": "r²SCAN", "starting_structure": "a measured one from the Crystallography Open Database"}, "values": {"electron_mass_mₑ": 1.7, "electron_masses_by_direction_mₑ": {"in the ab plane": 1.7, "along c": 1.7}, "electron_density_of_states_mass_mₑ": 5.1, "effective_density_of_conduction_states_at_300_K_per_cm3": 2.9e+20, "conduction_bottom_at": "zone-boundary point k = (0, 0.5, 1)", "distance_to_the_next_conduction_band_eV": 0.0, "hole_mass_mₑ": 3.4, "hole_masses_by_direction_mₑ": {"in the ab plane": 4.2, "along c": 2.5}, "hole_density_of_states_mass_mₑ": 8.3, "effective_density_of_valence_states_at_300_K_per_cm3": 6e+20, "valence_top_at": "zone-boundary point k = (0, 0.5, 1)", "distance_to_the_next_valence_band_eV": 0.0}, "ground_state": {"method": "r²SCAN", "program": "dft", "energy_above_hull_meV_per_atom": 13, "magnetic_order": "none"}, "notes_on_the_results": {"notes": ["The remaining notes are on the crystal's structure and ground state.", "The crystal lies 13 meV per atom above another structure of this formula, a measured one (COD 4027828) in space group P2_1/c."], "on_the_method": {"known_error": "We have no test on bands as narrow as its holes', whose masses depend strongly on the functional, and whose real carriers often hop as small polarons, while in our tests the electrons' masses of 12 semiconductors were 8% off HSE06's."}}, "run_times": {"this_property": ["r²SCAN single point with band energies, 5 runs (21 atoms, 3×3×3 k-mesh): from 4 s (bands at 23 k-points) to 72 s (bands at 320 k-points) on 16 vCPUs, summing to 2.5 min.", "r²SCAN single point with band energies, 2 runs (21 atoms, 3×3×3 k-mesh): 12 s (bands at 1 k-point) and 28 s (bands at 14 k-points) on 4 vCPUs (Intel Xeon).", "BoltzTraP2, band interpolation and Boltzmann transport (21 atoms, 9 bands, 455 irreducible k-points): 16 s on 4 vCPUs (AMD EPYC).", "Together these used 43 vCPU-minutes."]}}